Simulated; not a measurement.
{"formula": "TmPt3", "space_group": "Pm-3m", "property": "relaxed structure and ground state", "method": {"name": "AM05", "program": "VASP 6.6.1", "in_general": "The crystal is relaxed with density functional theory in VASP, a plane-wave PAW code, using AM05, a GGA functional, with spin. DFT starts from a learned potential's guess (PET-MAD or PET-OMat) where that lies near the starting structure, and from the starting structure too where the guess goes far. A few collinear magnetic orders are tried wherever a moment survives, and the relaxation keeps the starting symmetry unless such an order lowers it. All this is at 0 K, for perfectly ordered crystals, without zero-point energy, spin–orbit coupling, a Hubbard U or long-range dispersion forces. VASP gives the energies, forces and stresses, and our own optimiser moves the atoms and the cell, with the stress corrected for the finite cutoff.", "caveats": ["Holding 4f in the core can leave false steps in formation energy against La and Lu, which keep it in the valence. We haven't measured them in AM05. A frozen 4f shell overstates the lanthanides' contraction. In our r²SCAN tests against measured cells, insulators' volumes were typically 2% too large with Pr or Nd and 1 to 2% too small with Dy to Tm, against 0.5% too large with Y, La or Lu.", "Our PAW files hold the 4f electrons of Tm in the core, as those of a trivalent ion, so its 4f moments and levels are left out unless a method treats that shell by name."]}, "notes": ["Tm is calculated as trivalent, with its 4f electrons held in the core, so their moment and levels are left out.", "Holding 4f in the core can leave false steps in formation energy against La and Lu, which keep it in the valence. We haven't measured them in AM05. A frozen 4f shell overstates the lanthanides' contraction. In our r²SCAN tests against measured cells, insulators' volumes were typically 2% too large with Pr or Nd and 1 to 2% too small with Dy to Tm, against 0.5% too large with Y, La or Lu."], "values": {"volume_Å3_per_atom": 16.27, "density_g_per_cm3": 19.25, "formation_energy_eV_per_atom": -1.065, "band_gap_eV": 0.0, "magnetic_order_without_4f_moments": "none"}, "structure": {"cell": {"a": 4.022}, "sites": [["Tm", "1a", 0, 0, 0], ["Pt", "3c", 0, 0.5, 0.5]], "relaxed_in": "AM05", "starting_structure": "a measured one from the Crystallography Open Database", "before_relaxation": {"space_group": "Pm-3m", "cell": {"a": 4.04}, "sites": [["Tm", "1a", 0, 0, 0], ["Pt", "3c", 0, 0.5, 0.5]]}}, "measured": ["Measured at an unlisted temperature: a = 4.040 Å (Erdmann and Keller, Journal of Solid State Chemistry 7, 40, 1973; COD 1523571). The relaxed volume is 1.3% smaller."], "notes_on_the_results": {"notes": ["Relaxed TmPt₃: space group Pm-3m, 4 atoms in the primitive cell, 16.27 Å³ per atom, 19.25 g/cm³", "Neighbours: Tm has 12 Pt at 2.84 Å [cuboctahedron]. Pt has 4 Tm at 2.84 Å and 8 Pt at 2.84 Å [cuboctahedron].", "Formation energy: −1.065 eV per atom, from hcp Tm (space group P6_3/mmc) and fcc Pt (space group Fm-3m).", "Magnetism: no moments. No lower state came from starting with parallel or opposed spins. Tm's 4f moment is left out, since its 4f electrons are held in the core.", "Band gap (AM05): none, so it is a metal. The density of states at the Fermi level, averaged over about 0.1 eV, is 0.71 per eV per atom."]}, "run_times": {"this_calculation": ["VASP, AM05 single point, 10 runs (light settings): from 9 s (4 atoms, 432 k-points) to 45 s (8 atoms, 216 k-points, spin-polarised) on 16 vCPUs, summing to 4.2 min.", "The learned potential PET-OMat, finite-difference Hessian to precondition DFT's relaxation, 2 runs (4 atoms): 8 to 9 s each on 4 vCPUs (AMD EPYC).", "VASP, AM05 relaxation, 2 runs (4 atoms): 44 s (500 k-points, 4 steps) and 64 s (13×13×13 k-mesh, 3 steps) on 16 vCPUs (AMD EPYC).", "VASP, AM05 single point with band energies (4 atoms, 686 k-points, bands at 100 k-points): 25 s on 16 vCPUs (AMD EPYC).", "Together these used 1.7 vCPU-hours."]}}